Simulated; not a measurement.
{"formula": "C16H18N2Zn", "space_group": "P-1", "property": "spin–orbit splittings at the band edges", "method": {"name": "r²SCAN with spin–orbit coupling", "program": "dft", "known_error": "In our tests on 11 semiconductors with no atom heavier than tellurium, r²SCAN's split-off energies were typically 5% under the measured ones (in Carrier and Wei, arXiv:cond-mat/0403409), while its gaps are usually too narrow, and its spin splittings have had only one test against measurement (Sakano et al., arXiv:1205.3005)."}, "notes": ["The bands, and so the gap, were made self-consistent with spin–orbit coupling, with no atom moved.", "The crystal has an inversion, which with time reversal keeps every level twofold, so no band's spins are split.", "Coordinates of k are in the reciprocal axes of the conventional cell."], "caution": "The crystal's structure or ground state is in some doubt; see the notes after the results.", "values": {"r²SCAN_gap_without_the_coupling_eV": 1.76, "r²SCAN_gap_with_the_coupling_eV": 1.76, "valence_top_at": "near k = (0.54, 0.35, 0.56)", "conduction_bottom_at": "zone-boundary point k = (0.5, 0, 0)", "valence_spin_splitting_meV": 0, "valence_spin_splitting_coefficient_α_eV_Å": 0, "conduction_spin_splitting_meV": 0, "conduction_spin_splitting_coefficient_α_eV_Å": 0}, "structure": {"cell": {"a": 7.476, "b": 9.837, "c": 10.647, "alpha": 67.44, "beta": 74.76, "gamma": 77.86}, "sites": [["N", "2i", 0.1503, 0.2311, 0.0186], ["N", "2i", 0.246, 0.4279, 0.7684], ["H", "2i", 0.0075, 0.074, 0.3624], ["H", "2i", 0.044, 0.0337, 0.1408], ["H", "2i", 0.1093, 0.304, 0.3567], ["H", "2i", 0.1408, 0.6966, 0.3868], ["H", "2i", 0.1204, 0.1457, 0.5916], ["H", "2i", 0.1437, 0.534, 0.3564], ["H", "2i", 0.2264, 0.4894, 0.1282], ["H", "2i", 0.2377, 0.8617, 0.9628], ["H", "2i", 0.2824, 0.4821, 0.5577], ["H", "2i", 0.351, 0.6203, 0.3007], ["H", "2i", 0.3625, 0.6145, 0.9362], ["H", "2i", 0.3543, 0.0528, 0.5398], ["H", "2i", 0.4187, 0.7754, 0.0685], ["H", "2i", 0.4234, 0.7141, 0.499], ["H", "2i", 0.4079, 0.9934, 0.3395], ["H", "2i", 0.4159, 0.8627, 0.2598], ["H", "2i", 0.4627, 0.7798, 0.6945], ["H", "2i", 0.5098, 0.9658, 0.8418], ["Zn", "2i", 0.1323, 0.2284, 0.8258], ["C", "2i", 0.0648, 0.1559, 0.2656], ["C", "2i", 0.0829, 0.1335, 0.1417], ["C", "2i", 0.1201, 0.2837, 0.2617], ["C", "2i", 0.1396, 0.7335, 0.1744], ["C", "2i", 0.1886, 0.3863, 0.1343], ["C", "2i", 0.2015, 0.357, 0.0139], ["C", "2i", 0.1987, 0.6415, 0.31], ["C", "2i", 0.2675, 0.4616, 0.8742], ["C", "2i", 0.2607, 0.1042, 0.6118], ["C", "2i", 0.2707, 0.792, 0.0636], ["C", "2i", 0.3013, 0.5168, 0.6381], ["C", "2i", 0.3135, 0.1143, 0.7187], ["C", "2i", 0.3468, 0.5877, 0.8504], ["C", "2i", 0.3795, 0.6449, 0.6061], ["C", "2i", 0.4024, 0.6805, 0.7149], ["C", "2i", 0.5091, 0.053, 0.7399]], "relaxed_in": "r²SCAN+rVV10", "starting_structure": "a measured one from the Crystallography Open Database"}, "ground_state": {"method": "r²SCAN+rVV10", "program": "dft", "energy_above_hull_meV_per_atom": 215, "magnetic_order": "none"}, "notes_on_the_results": {"notes": ["Without the coupling, neither edge is a threefold level that lies clear of the other bands, so no split-off energy is given.", "The remaining notes are on the crystal's structure and ground state.", "Its volume ends 7% smaller than in the measured structure from which it began. The calculation leaves out thermal and zero-point expansion.", "In our tests on crystals of molecules, so narrow a gap in r²SCAN+rVV10 was typically 25 to 40% narrower than HSE06's, which may itself be too narrow."]}, "run_times": {"this_property": ["r²SCAN single point, 2 runs (74 atoms): 5 s (12 k-points) and 15 s (64 k-points) on 16 vCPUs (AMD EPYC).", "r²SCAN single point with band energies, 2 runs (74 atoms, 12 k-points): 17 s (bands at 67 k-points) and 34 s (bands at 76 k-points) on 16 vCPUs.", "r²SCAN+SOC single point with band energies (74 atoms, 12 k-points, with a search for the band edges over many further k-points): 23 s on 16 vCPUs (AMD EPYC).", "Together these used 25 vCPU-minutes."]}}